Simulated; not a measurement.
{"formula": "KLi2AsSe4", "space_group": "I-42m", "property": "point defect", "of": {"defect": "F on Se's site"}, "method": {"name": "HSE06 supercell at one k-point, with the atoms held where r²SCAN+rVV10 left them after a search in PBEsol, and corrected for its size", "program": "VASP 6.6.1, with our DFT code for the band gap and the permittivities, and pydefect 0.10.1 for the correction", "known_error": "Twenty donors' levels were 0.13 eV from measured ones on average, but the eight deeper than 0.1 eV were 0.3 off and the worst 1.2; it binds localised holes less deeply than our study in r²SCAN, by up to 2 eV in the widest gaps."}, "notes": ["Charges from +1 to −1 were calculated, in a supercell of 48 atoms whose images lie 10.9 Å apart. There, at one mean-value k-point, away from Γ, VASP relaxed eleven defect structures with PBEsol, and then, with r²SCAN+rVV10, the best at each charge that the defect held. A relaxation stops, often at its first step in the second functional, once it is predicted to gain under 4 meV more in the first or 8 meV in the second, and that gain is counted. One that runs out of steps may have up to 50 meV left. The size correction (after Kumagai and Oba) uses a static permittivity of 7.4 to 8.5 by axis.", "Only the nearest neighbours are listed, so longer bonds may be left out.", "The remaining notes are on the crystal's structure and ground state.", "The gap in r²SCAN+rVV10 is typically 20 to 30% too narrow, by our tests."], "caution": "Some of these results are doubtful; see the notes after them.", "structure": {"cell": {"a": 6.912, "c": 8.443}, "sites": [["K", "2a", 0, 0, 0], ["Li", "4d", 0, 0.5, 0.25], ["As", "2b", 0, 0, 0.5], ["Se", "8i", 0.1954, 0.1954, 0.343]], "relaxed_in": "r²SCAN+rVV10", "starting_structure": "a calculated one from the Alexandria database"}, "values": {"host_band_gap_eV": 1.79, "stable_charges": [1, 0, -1], "transition_levels": [{"charges": "+1/0", "above_valence_band_eV": 0.89, "below_conduction_band_eV": 0.9}, {"charges": "0/-1", "above_valence_band_eV": 0.96, "below_conduction_band_eV": 0.83}]}, "ground_state": {"method": "r²SCAN+rVV10", "program": "our DFT code", "energy_above_hull_meV_per_atom": 0, "magnetic_order": "none"}, "notes_on_the_results": {"notes": ["VASP then ran HSE06 on four of the defect's structures and on the perfect cell, with the atoms held. Those are the states that were stable in r²SCAN or might become so, and the hybrid hasn't tested any other charge. The valence-band top is the perfect cell's highest level, moved by r²SCAN's step from its k-point to the true top, and the gap of 1.8 eV is HSE06's by our DFT code.", "As the Fermi level rises through the gap, the defect's charge goes from +1 to 0, then −1. (+1/0) lies 0.89 eV above the valence-band top and 0.90 eV below the conduction-band bottom. (0/−1) lies 0.96 eV above the valence-band top and 0.83 eV below the conduction-band bottom.", "Counting from the valence-band top, the study from r²SCAN+rVV10's energies, in the same gap, has (+1/0) unsettled at 0.40 eV; (0/−1) at 1.11 eV. That study's energy at a charge of 0 isn't plain r²SCAN's, whose self-interaction tends to spread a carrier. The trapped hole's energy is taken from its orbital, as calculated in the same structure without that carrier.", "At a charge of +1, it has 1 As at 1.82 Å and 1 K at 3.45 Å, where Se had 1 As at 2.32 Å, 2 Li at 2.62 Å and 1 K at 3.26 Å (of which 2 Li are now 3.16 to 3.28 Å away), and lies 0.7 Å off the site. At a charge of 0, with one unpaired electron and 87% of the atoms' spin on one As and three Se, it has 2 Li at 1.79 Å and 1 K at 3.39 Å, where Se had 1 As at 2.32 Å, 2 Li at 2.62 Å and 1 K at 3.26 Å (of which 1 As is now 2.99 Å away), and lies 0.8 Å off the site, and 2 Li atoms have moved 0.8 Å towards the defect's site. At a charge of −1, it has 2 Li at 1.78 Å and 1 K at 3.34 Å, where Se had 1 As at 2.32 Å, 2 Li at 2.62 Å and 1 K at 3.26 Å (of which 1 As is now 3.00 Å away), and lies 1.0 Å off the site, and 2 Li atoms have moved 0.8 Å towards the defect's site.", "With self-interaction taken out, the study in r²SCAN traps a hole 1.11 eV from the valence-band top, at a charge of 0. Methods can differ by half an eV or more on such a carrier, even on one structure.", "The charge 0 is stable by only 0.03 eV, which is within this method's error, so it may not be stable at all."]}, "run_times": {"this_property": ["Our DFT code, r²SCAN single point, 2 runs (8 atoms): 10 s (75 k-points) and 16 s (192 k-points) on 4 vCPUs (Intel Xeon).", "Our DFT code, r²SCAN single point with band energies, 3 runs (8 atoms): from 10 s (75 k-points, bands at 10 k-points) to 20 s (75 k-points, bands at 59 k-points) on 4 vCPUs (Intel Xeon), summing to 47 s.", "Our DFT code, HSE06 single point with band energies (8 atoms, 5×5×5 k-mesh, bands at 1 k-point): 72 s on 16 vCPUs (Intel Xeon).", "Our DFT code, r²SCAN DFPT Γ-point phonons, permittivity and Born charges with their ground state (8 atoms, 5×5×5 k-mesh, further k-points of its own for the field's response): 17 s on 16 vCPUs (AMD EPYC).", "pydefect, finite-size charge corrections, 16 runs: 2 s each on 4 vCPUs, summing to 32 s.", "Its runs, timed or not, include those on the perfect crystal, and the semilocal search for the defect's structures."]}}